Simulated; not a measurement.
{"material": "Ga on ZnTe(110)", "family": "semiconductors under one contact", "design": {"semiconductor": "ZnTe", "face": "(110)", "contact": "Ga"}, "name": "Ga on ZnTe(110)", "semiconductor": "ZnTe", "semiconductor_face": "(110)", "contact": "Ga", "contact_structure": "α-gallium", "contact_space_group": "Cmce", "spin": "none, so any magnetic order is left out", "terminating_element": null, "segregated_element": null, "method": "Periodic cells of alternating semiconductor and contact, each with two interfaces and its own orientation of the contact, which takes the strain. The learned potential PET-MAD chose each cell's endings and arrangement. Our DFT code then relaxed all but the semiconductor's middle in r²SCAN (PAW, 480 eV). A barrier joins r²SCAN's Fermi level to the bulk's HSE06 band edges through the electrostatic potential in that middle, with spin–orbit coupling in the valence edge. It and the interface energy are means of the cell's two interfaces. The interface energy is against the bulk semiconductor and the strained contact, whose strain energy is the learned potential's, at the chemical potentials given, which are in the middle of any range that is left free, and against the pure element for any added atoms. That with no reservoir has each cell at the potentials that favour it least, of those that the two crystals allow. A relaxation has settled once its forces are under 0.12 eV/Å and the next step promises under 0.03 eV, or once they are under 0.35 eV/Å and two steps have gained under 0.03 eV.", "check_against_measurements": {"summary": "The calculated electron barriers were compared with 84 published values, for cleanly laid metals and a few silicides on 16 semiconductors, and their difference between two semiconductors under one contact was 0.42 eV off (root mean square), or 0.38 eV without two partly finished cases. Diamond, SiC, GaN and ZnO were then set aside, as their barriers had been 0.6 to 1.2 eV off in separate checks of changing the contact, and on the other eleven it was 0.30 eV off, against 0.58 eV for predicting none, with barriers that were 0.16 eV too low on average, and nearly 0.4 eV on ZnS, ZnTe and CdTe. The difference between two contacts on one III–V crystal was worse than predicting none, and so was that between two nitrides or other such compounds on Si or Ge. On Ge, counting a later comparison, six of the seven contacts that were calculated under 0.35 eV measure 0.49 to 0.60. The ordered alloys, InAs, GaSb, AlSb, AlP, BP, BAs, BeTe, CdSe, the polar faces of CdS, compound contacts on any of these but Si and Ge, hole barriers, interface energies and the effect of changing the face are unchecked.", "properties": {"electron barrier": {"bar": "missed, with an error in a change of 0.42 eV, against a bar of 0.40 and 1.50 for predicting no change, once two partly finished cases are counted", "least_change_taken_as_resolved": "0.45 eV"}}, "failed": {"a barrier's change between two contacts on one III–V crystal": "an error in a change of 0.22 eV, against a bar of 0.40 and 0.17 for predicting no change", "a barrier's change between two nitrides or other such compounds on Si or Ge": "an error in a change of 0.36 eV, against a bar of 0.40 and 0.26 for predicting no change"}}, "notes": ["every interface is clean and at 0 K; the search lets the outer 3 to 4 Å of each crystal mix, which for a reactive metal can take up most or all of the contact, as that may be only 11 Å thick", "the search is short and can miss the lowest arrangement, and the barriers have no image lowering or band bending", "the k-mesh is shifted to leave out the zone's centre, so states at a band's very edge aren't sampled; a negative barrier means that the Fermi level lies in the band, and its size is rough", "VASP supplied the band edges' small steps from the k-mesh to the true extrema, and the spin–orbit shift"], "caution": "Some of these results are doubtful; see the notes after them.", "electron_barrier_eV": 1.04, "hole_barrier_eV": 0.92, "hse06_band_gap_eV": 1.96, "interface_energy_J_per_m2": 0.66, "interface_energy_with_no_reservoir_J_per_m2": 0.84, "values_are": "means over the cells", "cells_without_a_result": 0, "barrier_standard_error_eV": 0.07, "barrier_standard_error_is": "from the 0.14 eV by which such a contact's cells usually scatter", "chemical_potentials_against_the_elements_eV": {"Zn": -0.57, "Te": -0.57, "Ga": 0.0}, "cells": [{"contact_face": "(010)", "contact_strains_percent": [2.1, -3.9], "area_angstrom2": 79.3, "formula": "Ga62Te36Zn34", "electron_barrier_eV": 1.05, "hole_barrier_eV": 0.91, "interface_energy_J_per_m2": 0.63, "k_mesh": [4, 2, 1], "largest_force_eV_per_angstrom": 0.071, "relaxation_settled": true, "thickest_mixed_layer_angstrom": 0.0, "contact_atoms": 62, "contact_atoms_over_3.6_angstrom_from_the_semiconductors": 50, "structure_from_the_learned_potential": {"lattice_angstrom": [[0.0, 6.115, 0.0], [-12.971, 0.0, 0.0], [3.353, 0.232, 41.517]], "species": ["Ga", "Ga", "Ga", "Ga", "Ga", "Ga", "Ga", "Ga", "Ga", "Ga", "Ga", "Ga", "Ga", "Ga", "Ga", "Zn", "Zn", "Te", "Te", "Te", "Te", "Te", "Te", "Zn", "Zn", "Zn", "Zn", "Zn", "Te", "Zn", "Te", "Te", "Te", "Te", "Te", "Zn", "Zn", "Zn", "Te", "Te", "Te", "Zn", "Zn", "Zn", "Te", "Te", "Te", "Zn", "Zn", "Zn", "Te", "Te", "Te", "Zn", "Zn", "Zn", "Te", "Te", "Te", "Zn", "Zn", "Zn", "Te", "Te", "Te", "Zn", "Zn", "Zn", "Zn", "Te", "Te", "Zn", "Zn", "Te", "Te", "Zn", "Zn", "Te", "Te", "Zn", "Te", "Te", "Ga", "Te", "Zn", "Zn", "Ga", "Ga", "Ga", "Ga", "Ga", "Ga", "Ga", "Ga", "Ga", "Ga", "Ga", "Ga", "Ga", "Ga", "Ga", "Ga", "Ga", "Ga", "Ga", "Ga", "Ga", "Ga", "Ga", "Ga", "Ga", "Ga", "Ga", "Ga", "Ga", "Ga", "Ga", "Ga", "Ga", "Ga", "Ga", "Ga", "Ga", "Ga", "Ga", "Ga", "Ga", "Ga", "Ga", "Ga", "Ga", "Ga"], "cartesian_positions_angstrom": [[-8.99, 6.28, -15.824], [-4.216, 2.732, -15.723], [-6.584, 1.498, -16.178], [-1.172, 0.353, -15.645], [-3.721, 0.122, -15.792], [-11.54, 0.622, -15.473], [-8.841, 2.892, -15.82], [-13.089, 2.778, -15.653], [0.129, 4.821, -14.091], [-10.856, 3.122, -14.19], [-8.623, 4.647, -13.985], [-2.157, 3.102, -14.123], [-6.472, 3.271, -14.178], [-4.31, 4.647, -14.007], [-0.003, 5.964, -11.953], [-8.65, 6.043, -12.0], [-4.336, 5.996, -11.996], [-6.479, 1.53, -12.016], [-2.149, 1.509, -11.872], [-10.834, 1.551, -11.9], [-0.001, 4.589, -9.658], [-4.338, 4.584, -9.737], [-8.634, 4.602, -9.752], [-6.489, 3.021, -9.798], [-10.779, 3.076, -9.712], [-2.187, 3.06, -9.707], [0.002, 6.161, -7.51], [-8.628, 6.102, -7.563], [-10.794, 1.532, -7.577], [-4.344, 6.101, -7.562], [-2.178, 1.527, -7.567], [-6.488, 1.538, -7.597], [0.0, 4.586, -5.405], [-8.647, 4.586, -5.405], [-4.324, 4.586, -5.405], [-10.809, 3.057, -5.405], [-6.486, 3.057, -5.405], [-2.162, 3.057, -5.405], [-10.809, 1.529, -3.243], [-6.486, 1.529, -3.243], [-2.162, 1.529, -3.243], [-8.647, 0.0, -3.243], [-4.324, 0.0, -3.243], [0.0, 0.0, -3.243], [-8.647, 4.586, -1.081], [-4.324, 4.586, -1.081], [0.0, 4.586, -1.081], [-6.486, 3.057, -1.081], [-2.162, 3.057, -1.081], [-10.809, 3.057, -1.081], [-6.486, 1.529, 1.081], [-2.162, 1.529, 1.081], [-10.809, 1.529, 1.081], [-4.324, 0.0, 1.081], [0.0, 0.0, 1.081], [-8.647, 0.0, 1.081], [-4.324, 4.586, 3.243], [0.0, 4.586, 3.243], [-8.647, 4.586, 3.243], [-2.162, 3.057, 3.243], [-10.809, 3.057, 3.243], [-6.486, 3.057, 3.243], [-2.162, 1.529, 5.405], [-10.809, 1.529, 5.405], [-6.486, 1.529, 5.405], [0.0, 0.0, 5.405], [-8.647, 0.0, 5.405], [-4.324, 0.0, 5.405], [-2.154, 3.106, 7.511], [-12.955, 4.592, 7.576], [-4.331, 4.58, 7.561], [-6.499, 3.048, 7.558], [-10.798, 3.031, 7.574], [-8.656, 4.58, 7.589], [-2.176, 1.586, 9.687], [-0.026, 0.057, 9.69], [-4.308, 0.018, 9.686], [-6.491, 1.465, 9.693], [-10.811, 1.523, 9.761], [-8.657, 6.071, 9.785], [-4.273, 4.596, 11.856], [-0.051, 4.733, 11.905], [-2.058, 2.93, 12.046], [-8.56, 4.374, 11.898], [-6.285, 2.808, 11.938], [-10.892, 2.998, 11.982], [-1.273, 1.892, 14.203], [-5.299, 1.791, 13.982], [-11.372, 1.882, 14.079], [-1.332, 5.245, 14.436], [-8.37, 4.963, 14.477], [-5.127, 5.079, 14.514], [-3.324, 0.74, 15.397], [-3.207, 3.496, 15.397], [-6.844, 3.266, 15.616], [0.252, 3.505, 15.705], [-9.63, 0.764, 15.703], [-10.046, 3.527, 15.745], [-6.95, 0.679, 15.684], [-12.207, 6.142, 15.684], [-3.591, 0.612, 17.894], [-0.272, 3.674, 18.112], [-10.014, 0.607, 18.183], [-6.85, 3.668, 18.072], [-6.366, 6.296, 18.053], [-3.054, 3.292, 17.899], [0.237, 6.38, 18.113], [-9.564, 3.269, 18.179], [-1.938, 5.266, 19.393], [-11.613, 2.177, 19.648], [-8.366, 5.229, 19.622], [-5.128, 2.159, 19.41], [-4.695, 4.764, 19.425], [-1.515, 1.742, 19.411], [-11.207, 4.791, 19.619], [-7.912, 1.742, 19.634], [-5.144, 5.245, 21.853], [-1.958, 2.16, 21.819], [-11.635, 5.219, 22.021], [-8.414, 2.247, 22.032], [-7.963, 4.854, 22.06], [-4.62, 1.761, 21.81], [-1.456, 4.786, 21.794], [-11.195, 1.774, 22.076], [-3.485, 3.658, 23.49], [-0.388, 0.632, 23.259], [-10.05, 3.8, 23.536], [-6.752, 0.67, 23.424], [-6.193, 3.283, 23.294], [-3.096, 6.236, 23.389], [0.028, 3.31, 23.444], [-9.535, 6.43, 23.572]]}, "structure_relaxed_in_r2scan": {"lattice_angstrom": [[0.0, 6.115, 0.0], [-12.971, 0.0, 0.0], [3.542, 0.227, 41.513]], "species": ["Ga", "Ga", "Ga", "Ga", "Ga", "Ga", "Ga", "Ga", "Ga", "Ga", "Ga", "Ga", "Ga", "Ga", "Ga", "Zn", "Zn", "Te", "Te", "Te", "Te", "Te", "Te", "Zn", "Zn", "Zn", "Zn", "Zn", "Te", "Zn", "Te", "Te", "Te", "Te", "Te", "Zn", "Zn", "Zn", "Te", "Te", "Te", "Zn", "Zn", "Zn", "Te", "Te", "Te", "Zn", "Zn", "Zn", "Te", "Te", "Te", "Zn", "Zn", "Zn", "Te", "Te", "Te", "Zn", "Zn", "Zn", "Te", "Te", "Te", "Zn", "Zn", "Zn", "Zn", "Te", "Te", "Zn", "Zn", "Te", "Te", "Zn", "Zn", "Te", "Te", "Zn", "Te", "Te", "Ga", "Te", "Zn", "Zn", "Ga", "Ga", "Ga", "Ga", "Ga", "Ga", "Ga", "Ga", "Ga", "Ga", "Ga", "Ga", "Ga", "Ga", "Ga", "Ga", "Ga", "Ga", "Ga", "Ga", "Ga", "Ga", "Ga", "Ga", "Ga", "Ga", "Ga", "Ga", "Ga", "Ga", "Ga", "Ga", "Ga", "Ga", "Ga", "Ga", "Ga", "Ga", "Ga", "Ga", "Ga", "Ga", "Ga", "Ga", "Ga", "Ga"], "cartesian_positions_angstrom": [[-8.867, 6.324, -15.886], [-4.282, 2.667, -15.685], [-6.621, 1.616, -16.195], [-1.188, 0.271, -15.653], [-3.723, 0.115, -15.737], [-11.508, 0.695, -15.584], [-8.853, 2.936, -15.875], [-13.164, 2.818, -15.64], [0.355, 4.884, -14.19], [-10.844, 2.992, -14.229], [-8.699, 4.682, -14.039], [-2.216, 3.012, -14.107], [-6.468, 3.346, -14.092], [-4.26, 4.628, -13.991], [0.03, 5.927, -12.001], [-8.646, 6.03, -12.005], [-4.346, 5.956, -11.968], [-6.478, 1.526, -11.99], [-2.137, 1.456, -11.86], [-10.824, 1.547, -11.878], [-0.0, 4.587, -9.674], [-4.339, 4.565, -9.706], [-8.628, 4.602, -9.745], [-6.492, 3.015, -9.796], [-10.778, 3.086, -9.716], [-2.182, 3.048, -9.729], [0.001, 6.16, -7.53], [-8.63, 6.103, -7.572], [-10.794, 1.533, -7.569], [-4.342, 6.104, -7.567], [-2.174, 1.529, -7.56], [-6.489, 1.534, -7.582], [0.0, 4.586, -5.405], [-8.647, 4.586, -5.405], [-4.324, 4.586, -5.405], [-10.809, 3.057, -5.405], [-6.486, 3.057, -5.405], [-2.162, 3.057, -5.405], [-10.809, 1.529, -3.243], [-6.486, 1.529, -3.243], [-2.162, 1.529, -3.243], [-8.647, 0.0, -3.243], [-4.324, 0.0, -3.243], [0.0, 0.0, -3.243], [-8.647, 4.586, -1.081], [-4.324, 4.586, -1.081], [0.0, 4.586, -1.081], [-6.486, 3.057, -1.081], [-2.162, 3.057, -1.081], [-10.809, 3.057, -1.081], [-6.486, 1.529, 1.081], [-2.162, 1.529, 1.081], [-10.809, 1.529, 1.081], [-4.324, 0.0, 1.081], [0.0, 0.0, 1.081], [-8.647, 0.0, 1.081], [-4.324, 4.586, 3.243], [0.0, 4.586, 3.243], [-8.647, 4.586, 3.243], [-2.162, 3.057, 3.243], [-10.809, 3.057, 3.243], [-6.486, 3.057, 3.243], [-2.162, 1.529, 5.405], [-10.809, 1.529, 5.405], [-6.486, 1.529, 5.405], [0.0, 0.0, 5.405], [-8.647, 0.0, 5.405], [-4.324, 0.0, 5.405], [-2.157, 3.113, 7.517], [-12.956, 4.592, 7.565], [-4.336, 4.579, 7.549], [-6.513, 3.053, 7.567], [-10.795, 3.032, 7.585], [-8.661, 4.591, 7.592], [-2.188, 1.597, 9.681], [-0.042, 0.06, 9.685], [-4.314, 0.019, 9.678], [-6.5, 1.455, 9.677], [-10.818, 1.515, 9.755], [-8.668, 6.055, 9.823], [-4.269, 4.625, 11.854], [-0.071, 4.749, 11.894], [-2.057, 2.947, 12.031], [-8.568, 4.318, 11.875], [-6.228, 2.805, 11.905], [-10.942, 2.955, 11.996], [-1.314, 1.875, 14.176], [-5.339, 1.728, 13.947], [-11.322, 1.929, 14.153], [-1.312, 5.293, 14.472], [-8.388, 4.78, 14.491], [-5.111, 5.142, 14.522], [-3.306, 0.813, 15.447], [-3.14, 3.572, 15.449], [-6.677, 3.295, 15.607], [0.1, 3.366, 15.758], [-9.666, 0.646, 15.688], [-10.3, 3.759, 15.796], [-7.018, 0.678, 15.652], [-12.138, 6.038, 15.719], [-3.621, 0.617, 17.926], [-0.286, 3.699, 18.166], [-10.017, 0.623, 18.165], [-6.901, 3.661, 18.046], [-6.367, 6.254, 17.987], [-3.05, 3.243, 17.941], [0.206, 6.343, 18.11], [-9.582, 3.252, 18.131], [-2.005, 5.281, 19.439], [-11.624, 2.164, 19.665], [-8.371, 5.242, 19.588], [-5.159, 2.184, 19.413], [-4.712, 4.772, 19.443], [-1.48, 1.741, 19.442], [-11.169, 4.793, 19.613], [-7.89, 1.747, 19.624], [-5.181, 5.266, 21.846], [-1.943, 2.068, 21.838], [-11.637, 5.188, 21.996], [-8.415, 2.279, 21.997], [-7.924, 4.886, 22.012], [-4.607, 1.762, 21.79], [-1.422, 4.696, 21.806], [-11.193, 1.764, 22.09], [-3.477, 3.67, 23.427], [-0.32, 0.604, 23.323], [-9.989, 3.882, 23.551], [-6.726, 0.755, 23.442], [-6.213, 3.329, 23.3], [-3.064, 6.247, 23.406], [0.102, 3.313, 23.5], [-9.469, 6.474, 23.537]]}}, {"contact_face": "(021)", "contact_strains_percent": [3.5, -3.2], "area_angstrom2": 105.8, "formula": "Ga78Te52Zn50", "electron_barrier_eV": 1.14, "hole_barrier_eV": 0.82, "interface_energy_J_per_m2": 0.71, "rough_electron_barriers_at_the_semiconductors_upper_and_lower_faces_from_the_field_in_its_middle_eV": [1.21, 1.07], "k_mesh": [4, 2, 1], "largest_force_eV_per_angstrom": 0.053, "relaxation_settled": true, "thickest_mixed_layer_angstrom": 0.3, "contact_atoms": 78, "contact_atoms_over_3.6_angstrom_from_the_semiconductors": 59, "structure_from_the_learned_potential": {"lattice_angstrom": [[8.647, 0.0, 0.0], [0.0, 12.229, 0.0], [0.602, -2.909, 42.797]], "species": ["Ga", "Ga", "Ga", "Ga", "Ga", "Ga", "Ga", "Ga", "Ga", "Ga", "Ga", "Ga", "Ga", "Ga", "Ga", "Ga", "Ga", "Zn", "Zn", "Ga", "Zn", "Te", "Te", "Te", "Te", "Te", "Te", "Te", "Zn", "Te", "Zn", "Zn", "Zn", "Zn", "Zn", "Zn", "Te", "Zn", "Te", "Te", "Te", "Te", "Te", "Te", "Te", "Zn", "Zn", "Zn", "Zn", "Te", "Te", "Te", "Te", "Zn", "Zn", "Zn", "Zn", "Te", "Te", "Te", "Te", "Zn", "Zn", "Zn", "Zn", "Te", "Te", "Te", "Te", "Zn", "Zn", "Zn", "Zn", "Te", "Te", "Te", "Te", "Zn", "Zn", "Zn", "Zn", "Te", "Te", "Te", "Te", "Zn", "Zn", "Zn", "Zn", "Zn", "Zn", "Zn", "Te", "Te", "Te", "Zn", "Te", "Te", "Zn", "Zn", "Te", "Te", "Zn", "Te", "Zn", "Te", "Te", "Zn", "Zn", "Zn", "Zn", "Te", "Te", "Te", "Te", "Zn", "Zn", "Te", "Te", "Ga", "Zn", "Ga", "Ga", "Ga", "Ga", "Ga", "Ga", "Ga", "Ga", "Ga", "Ga", "Ga", "Ga", "Ga", "Ga", "Ga", "Ga", "Ga", "Ga", "Ga", "Ga", "Ga", "Ga", "Ga", "Ga", "Ga", "Ga", "Ga", "Ga", "Ga", "Ga", "Ga", "Ga", "Ga", "Ga", "Ga", "Ga", "Ga", "Ga", "Ga", "Ga", "Ga", "Ga", "Ga", "Ga", "Ga", "Ga", "Ga", "Ga", "Ga", "Ga", "Ga", "Ga", "Ga", "Ga", "Ga", "Ga", "Ga", "Ga", "Ga"], "cartesian_positions_angstrom": [[7.951, 1.265, -17.239], [5.7, 6.65, -15.347], [1.444, 2.064, -15.828], [4.102, 8.61, -15.736], [8.108, 0.714, -14.582], [1.554, 7.763, -16.18], [4.115, 2.544, -15.621], [5.569, 0.583, -15.157], [8.795, 4.286, -14.166], [8.271, 6.789, -14.925], [4.787, 4.569, -14.063], [6.671, 2.92, -13.892], [4.382, 10.727, -13.965], [8.454, 10.354, -14.276], [6.334, 9.047, -14.041], [2.426, 3.399, -13.767], [2.143, 9.476, -14.096], [-0.017, 6.046, -12.23], [4.347, 12.098, -11.924], [4.306, 5.943, -12.042], [8.652, 12.178, -12.14], [2.236, 1.485, -11.842], [6.472, 1.467, -11.618], [2.177, 7.637, -11.975], [6.436, 7.592, -11.739], [4.315, 10.667, -9.688], [0.019, 4.637, -9.849], [4.285, 4.591, -9.688], [2.121, 3.03, -9.7], [0.032, 10.69, -9.865], [6.516, 3.142, -9.595], [2.175, 9.125, -9.741], [6.494, 9.206, -9.634], [0.014, 6.077, -7.595], [4.316, 12.231, -7.55], [4.315, 6.153, -7.526], [6.498, 1.51, -7.539], [0.008, 12.18, -7.61], [2.146, 1.515, -7.556], [6.507, 7.625, -7.543], [2.146, 7.642, -7.572], [0.0, 10.701, -5.405], [0.0, 4.586, -5.405], [4.324, 10.701, -5.405], [4.324, 4.586, -5.405], [2.162, 3.057, -5.405], [2.162, 9.172, -5.405], [6.486, 3.057, -5.405], [6.486, 9.172, -5.405], [2.162, 1.529, -3.243], [2.162, 7.643, -3.243], [6.486, 1.529, -3.243], [6.486, 7.643, -3.243], [4.324, 6.115, -3.243], [4.324, 0.0, -3.243], [0.0, 6.115, -3.243], [0.0, 0.0, -3.243], [4.324, 4.586, -1.081], [4.324, 10.701, -1.081], [0.0, 4.586, -1.081], [0.0, 10.701, -1.081], [6.486, 9.172, -1.081], [6.486, 3.057, -1.081], [2.162, 9.172, -1.081], [2.162, 3.057, -1.081], [6.486, 7.643, 1.081], [6.486, 1.529, 1.081], [2.162, 7.643, 1.081], [2.162, 1.529, 1.081], [0.0, 0.0, 1.081], [0.0, 6.115, 1.081], [4.324, 0.0, 1.081], [4.324, 6.115, 1.081], [0.0, 10.701, 3.243], [0.0, 4.586, 3.243], [4.324, 10.701, 3.243], [4.324, 4.586, 3.243], [2.162, 3.057, 3.243], [2.162, 9.172, 3.243], [6.486, 3.057, 3.243], [6.486, 9.172, 3.243], [2.162, 1.529, 5.405], [2.162, 7.643, 5.405], [6.486, 1.529, 5.405], [6.486, 7.643, 5.405], [4.324, 6.115, 5.405], [4.324, 0.0, 5.405], [0.0, 6.115, 5.405], [0.0, 0.0, 5.405], [6.492, 9.176, 7.55], [2.179, 9.174, 7.551], [6.489, 3.06, 7.56], [0.004, 4.593, 7.574], [4.331, 4.592, 7.574], [0.01, 10.695, 7.575], [2.167, 3.064, 7.557], [4.331, 10.704, 7.581], [6.476, 1.506, 9.714], [4.364, 6.111, 9.744], [0.03, 6.132, 9.729], [6.512, 7.674, 9.727], [2.202, 7.656, 9.718], [-0.004, 12.241, 9.716], [2.157, 1.506, 9.704], [4.315, 12.215, 9.754], [0.041, 4.551, 11.851], [4.352, 4.517, 11.869], [6.556, 3.053, 11.843], [6.423, 9.256, 11.851], [2.169, 9.226, 11.84], [2.202, 3.022, 11.849], [8.657, 10.746, 11.94], [4.3, 10.788, 12.0], [6.237, 7.508, 13.819], [1.928, 7.51, 13.836], [-0.254, 5.946, 14.1], [4.071, 5.917, 14.123], [6.767, 1.576, 14.071], [2.386, 1.695, 14.134], [9.0, -0.039, 14.224], [4.583, 0.012, 14.294], [5.956, 8.31, 16.318], [5.64, 10.908, 16.208], [7.988, 4.794, 16.246], [3.8, 4.735, 16.284], [1.652, 8.362, 16.332], [1.494, 3.342, 16.964], [7.685, 12.146, 17.44], [3.775, 9.359, 17.226], [1.548, 6.06, 17.37], [3.467, 12.149, 17.248], [5.855, 6.055, 17.407], [-0.624, 9.403, 17.183], [7.312, 2.367, 16.755], [4.274, 2.387, 17.164], [1.252, 10.98, 16.271], [5.554, 11.488, 18.93], [8.023, 5.492, 18.861], [3.715, 5.494, 18.883], [5.88, 2.106, 19.224], [1.51, 2.151, 19.244], [7.986, 8.249, 19.41], [3.642, 8.244, 19.459], [1.49, 6.78, 20.037], [5.834, 6.778, 20.092], [3.613, 0.676, 20.002], [7.952, 0.709, 20.007], [3.708, 3.413, 20.298], [7.974, 3.457, 20.337], [5.843, 9.502, 20.411], [1.502, 9.573, 20.398], [1.335, 11.642, 18.93], [5.832, 3.032, 21.89], [1.526, 3.065, 21.852], [8.014, 9.095, 21.995], [3.647, 9.17, 22.0], [7.996, 11.91, 22.28], [3.548, 11.903, 22.344], [1.491, 5.727, 22.29], [5.825, 5.748, 22.383], [3.683, 4.305, 22.943], [8.001, 4.289, 23.049], [5.82, 10.464, 22.903], [1.463, 10.441, 23.057], [5.711, 0.918, 23.23], [1.355, 1.104, 23.384], [7.936, 7.056, 23.524], [3.585, 7.101, 23.382], [7.794, 0.616, 24.873], [3.43, 0.438, 24.956], [1.553, 6.52, 24.864], [5.67, 6.711, 24.921], [2.164, 9.127, 25.151], [6.338, 9.289, 25.001], [3.522, 3.219, 25.188], [7.884, 3.276, 25.36], [5.58, 1.794, 25.854], [1.358, 1.883, 26.115], [8.427, 7.968, 26.072], [4.285, 8.517, 26.386]]}, "structure_relaxed_in_r2scan": {"lattice_angstrom": [[8.647, 0.0, 0.0], [0.0, 12.229, 0.0], [0.717, -2.887, 42.894]], "species": ["Ga", "Ga", "Ga", "Ga", "Ga", "Ga", "Ga", "Ga", "Ga", "Ga", "Ga", "Ga", "Ga", "Ga", "Ga", "Ga", "Ga", "Zn", "Zn", "Ga", "Zn", "Te", "Te", "Te", "Te", "Te", "Te", "Te", "Zn", "Te", "Zn", "Zn", "Zn", "Zn", "Zn", "Zn", "Te", "Zn", "Te", "Te", "Te", "Te", "Te", "Te", "Te", "Zn", "Zn", "Zn", "Zn", "Te", "Te", "Te", "Te", "Zn", "Zn", "Zn", "Zn", "Te", "Te", "Te", "Te", "Zn", "Zn", "Zn", "Zn", "Te", "Te", "Te", "Te", "Zn", "Zn", "Zn", "Zn", "Te", "Te", "Te", "Te", "Zn", "Zn", "Zn", "Zn", "Te", "Te", "Te", "Te", "Zn", "Zn", "Zn", "Zn", "Zn", "Zn", "Zn", "Te", "Te", "Te", "Zn", "Te", "Te", "Zn", "Zn", "Te", "Te", "Zn", "Te", "Zn", "Te", "Te", "Zn", "Zn", "Zn", "Zn", "Te", "Te", "Te", "Te", "Zn", "Zn", "Te", "Te", "Ga", "Zn", "Ga", "Ga", "Ga", "Ga", "Ga", "Ga", "Ga", "Ga", "Ga", "Ga", "Ga", "Ga", "Ga", "Ga", "Ga", "Ga", "Ga", "Ga", "Ga", "Ga", "Ga", "Ga", "Ga", "Ga", "Ga", "Ga", "Ga", "Ga", "Ga", "Ga", "Ga", "Ga", "Ga", "Ga", "Ga", "Ga", "Ga", "Ga", "Ga", "Ga", "Ga", "Ga", "Ga", "Ga", "Ga", "Ga", "Ga", "Ga", "Ga", "Ga", "Ga", "Ga", "Ga", "Ga", "Ga", "Ga", "Ga", "Ga", "Ga"], "cartesian_positions_angstrom": [[7.896, 1.296, -17.384], [5.667, 6.634, -15.348], [1.512, 2.121, -15.916], [4.142, 8.638, -15.693], [8.263, 0.797, -14.654], [1.57, 7.839, -16.108], [4.135, 2.596, -15.583], [5.66, 0.607, -15.257], [8.771, 4.217, -14.208], [8.24, 6.732, -14.997], [4.751, 4.62, -14.013], [6.608, 2.898, -13.927], [4.386, 10.806, -14.005], [8.472, 10.385, -14.228], [6.331, 9.08, -14.04], [2.432, 3.395, -13.723], [2.182, 9.505, -14.072], [-0.032, 6.021, -12.289], [4.357, 12.073, -11.906], [4.274, 5.96, -11.991], [8.66, 12.158, -12.155], [2.24, 1.472, -11.84], [6.48, 1.444, -11.662], [2.15, 7.64, -11.962], [6.428, 7.592, -11.75], [4.314, 10.649, -9.68], [0.017, 4.634, -9.866], [4.292, 4.571, -9.666], [2.113, 3.026, -9.708], [0.037, 10.692, -9.847], [6.528, 3.122, -9.633], [2.159, 9.113, -9.736], [6.509, 9.203, -9.647], [0.012, 6.068, -7.613], [4.316, 12.233, -7.565], [4.321, 6.152, -7.536], [6.498, 1.512, -7.542], [0.007, 12.184, -7.619], [2.146, 1.516, -7.552], [6.512, 7.625, -7.54], [2.145, 7.631, -7.558], [0.0, 10.701, -5.405], [0.0, 4.586, -5.405], [4.324, 10.701, -5.405], [4.324, 4.586, -5.405], [2.162, 3.057, -5.405], [2.162, 9.172, -5.405], [6.486, 3.057, -5.405], [6.486, 9.172, -5.405], [2.162, 1.529, -3.243], [2.162, 7.643, -3.243], [6.486, 1.529, -3.243], [6.486, 7.643, -3.243], [4.324, 6.115, -3.243], [4.324, 0.0, -3.243], [0.0, 6.115, -3.243], [0.0, 0.0, -3.243], [4.324, 4.586, -1.081], [4.324, 10.701, -1.081], [0.0, 4.586, -1.081], [0.0, 10.701, -1.081], [6.486, 9.172, -1.081], [6.486, 3.057, -1.081], [2.162, 9.172, -1.081], [2.162, 3.057, -1.081], [6.486, 7.643, 1.081], [6.486, 1.529, 1.081], [2.162, 7.643, 1.081], [2.162, 1.529, 1.081], [0.0, 0.0, 1.081], [0.0, 6.115, 1.081], [4.324, 0.0, 1.081], [4.324, 6.115, 1.081], [0.0, 10.701, 3.243], [0.0, 4.586, 3.243], [4.324, 10.701, 3.243], [4.324, 4.586, 3.243], [2.162, 3.057, 3.243], [2.162, 9.172, 3.243], [6.486, 3.057, 3.243], [6.486, 9.172, 3.243], [2.162, 1.529, 5.405], [2.162, 7.643, 5.405], [6.486, 1.529, 5.405], [6.486, 7.643, 5.405], [4.324, 6.115, 5.405], [4.324, 0.0, 5.405], [0.0, 6.115, 5.405], [0.0, 0.0, 5.405], [6.495, 9.178, 7.551], [2.184, 9.178, 7.55], [6.494, 3.066, 7.558], [0.008, 4.597, 7.569], [4.337, 4.594, 7.568], [0.013, 10.691, 7.563], [2.17, 3.073, 7.556], [4.337, 10.702, 7.572], [6.476, 1.497, 9.689], [4.384, 6.115, 9.749], [0.047, 6.139, 9.735], [6.531, 7.674, 9.718], [2.221, 7.652, 9.699], [-0.002, 12.239, 9.71], [2.159, 1.506, 9.686], [4.311, 12.213, 9.754], [0.045, 4.554, 11.842], [4.36, 4.51, 11.852], [6.569, 3.052, 11.807], [6.441, 9.25, 11.853], [2.191, 9.213, 11.827], [2.201, 3.016, 11.837], [8.682, 10.727, 11.907], [4.319, 10.78, 11.986], [6.234, 7.495, 13.795], [1.921, 7.492, 13.799], [-0.271, 5.912, 14.126], [4.057, 5.895, 14.113], [6.846, 1.53, 13.99], [2.438, 1.692, 14.106], [9.091, -0.072, 14.199], [4.648, 0.003, 14.273], [5.905, 8.286, 16.282], [5.62, 10.886, 16.197], [8.005, 4.742, 16.273], [3.816, 4.746, 16.288], [1.605, 8.322, 16.283], [1.555, 3.265, 16.914], [7.688, 12.167, 17.426], [3.732, 9.328, 17.22], [1.519, 6.034, 17.358], [3.499, 12.194, 17.301], [5.839, 6.039, 17.39], [-0.653, 9.363, 17.192], [7.255, 2.344, 16.642], [4.363, 2.39, 17.071], [1.24, 10.943, 16.29], [5.59, 11.474, 18.98], [7.987, 5.481, 18.906], [3.69, 5.489, 18.922], [5.849, 2.166, 19.221], [1.499, 2.203, 19.252], [7.981, 8.244, 19.41], [3.628, 8.233, 19.458], [1.477, 6.749, 20.069], [5.825, 6.736, 20.128], [3.584, 0.634, 20.028], [7.899, 0.657, 19.989], [3.712, 3.381, 20.296], [7.933, 3.421, 20.347], [5.82, 9.442, 20.415], [1.478, 9.545, 20.364], [1.326, 11.646, 18.943], [5.78, 3.079, 21.967], [1.488, 3.156, 21.865], [8.012, 9.059, 22.049], [3.624, 9.156, 22.022], [7.964, 11.937, 22.293], [3.569, 11.954, 22.394], [1.421, 5.8, 22.369], [5.761, 5.811, 22.47], [3.62, 4.301, 23.013], [7.927, 4.316, 23.08], [5.809, 10.448, 22.895], [1.458, 10.466, 22.985], [5.735, 0.93, 23.268], [1.364, 1.146, 23.34], [7.875, 7.105, 23.695], [3.519, 7.09, 23.378], [7.816, 0.665, 24.879], [3.418, 0.566, 25.023], [1.59, 6.571, 25.012], [5.51, 6.815, 25.02], [2.169, 9.212, 25.142], [6.322, 9.31, 25.039], [3.551, 3.303, 25.309], [7.873, 3.302, 25.382], [5.6, 1.81, 25.948], [1.336, 1.921, 26.157], [8.486, 8.079, 26.222], [4.262, 8.735, 26.559]]}}, {"contact_face": "(131)", "contact_strains_percent": [5.3, -2.8], "area_angstrom2": 79.3, "formula": "Ga53Te37Zn31", "electron_barrier_eV": 1.0, "hole_barrier_eV": 0.96, "interface_energy_J_per_m2": 0.63, "rough_electron_barriers_at_the_semiconductors_upper_and_lower_faces_from_the_field_in_its_middle_eV": [1.09, 0.91], "k_mesh": [4, 4, 1], "largest_force_eV_per_angstrom": 0.084, "relaxation_settled": true, "thickest_mixed_layer_angstrom": 2.2, "contact_atoms": 53, "contact_atoms_over_3.6_angstrom_from_the_semiconductors": 37, "structure_from_the_learned_potential": {"lattice_angstrom": [[4.324, 6.115, 0.0], [-8.647, 6.115, 0.0], [-0.937, -1.039, 38.86]], "species": ["Ga", "Ga", "Ga", "Ga", "Ga", "Ga", "Ga", "Ga", "Ga", "Ga", "Ga", "Ga", "Te", "Ga", "Ga", "Ga", "Zn", "Te", "Te", "Te", "Te", "Te", "Zn", "Zn", "Te", "Zn", "Zn", "Te", "Zn", "Te", "Te", "Zn", "Te", "Te", "Te", "Zn", "Zn", "Zn", "Te", "Te", "Te", "Zn", "Zn", "Zn", "Te", "Te", "Te", "Zn", "Zn", "Zn", "Te", "Te", "Te", "Zn", "Zn", "Zn", "Te", "Te", "Te", "Zn", "Zn", "Zn", "Te", "Te", "Te", "Zn", "Zn", "Zn", "Te", "Te", "Zn", "Zn", "Zn", "Te", "Zn", "Te", "Zn", "Te", "Te", "Zn", "Te", "Ga", "Te", "Ga", "Ga", "Ga", "Ga", "Te", "Ga", "Ga", "Ga", "Ga", "Ga", "Ga", "Ga", "Ga", "Ga", "Ga", "Ga", "Ga", "Ga", "Ga", "Ga", "Ga", "Ga", "Ga", "Ga", "Ga", "Ga", "Ga", "Ga", "Ga", "Ga", "Ga", "Ga", "Ga", "Ga", "Ga", "Ga", "Ga", "Ga"], "cartesian_positions_angstrom": [[-5.897, 4.785, -17.944], [0.698, 5.45, -17.728], [-6.761, 4.898, -15.375], [-0.774, 6.831, -15.988], [0.912, 1.182, -15.33], [-3.634, 7.143, -15.42], [0.86, 8.821, -15.407], [1.857, 4.954, -15.434], [-5.605, 8.714, -15.073], [-1.526, 1.259, -14.893], [-4.42, 4.823, -14.3], [-1.755, 8.717, -14.422], [-0.46, 4.771, -14.16], [-4.603, 10.991, -14.097], [-4.355, 6.009, -12.114], [-4.365, 12.108, -11.919], [0.009, 6.104, -11.939], [-2.16, 1.539, -11.972], [-6.52, 7.642, -11.934], [-2.18, 7.703, -11.852], [0.013, 4.569, -9.766], [-4.304, 4.606, -9.766], [-2.137, 3.049, -9.77], [-6.507, 9.107, -9.729], [-4.35, 10.681, -9.65], [-2.159, 9.208, -9.676], [0.014, 6.084, -7.576], [2.146, 7.66, -7.592], [-4.317, 6.122, -7.55], [-6.486, 7.632, -7.56], [-2.146, 7.635, -7.57], [-0.019, 0.034, -7.513], [-4.324, 4.586, -5.405], [-4.324, 10.701, -5.405], [0.0, 4.586, -5.405], [-2.162, 9.172, -5.405], [-6.486, 9.172, -5.405], [-2.162, 3.057, -5.405], [-2.162, 7.643, -3.243], [-6.486, 7.643, -3.243], [-2.162, 1.529, -3.243], [-4.324, 6.115, -3.243], [-8.647, 6.115, -3.243], [0.0, 6.115, -3.243], [-4.324, 4.586, -1.081], [-4.324, 10.701, -1.081], [0.0, 4.586, -1.081], [-2.162, 9.172, -1.081], [-6.486, 9.172, -1.081], [-2.162, 3.057, -1.081], [-2.162, 7.643, 1.081], [-6.486, 7.643, 1.081], [-2.162, 1.529, 1.081], [-4.324, 6.115, 1.081], [-8.647, 6.115, 1.081], [0.0, 6.115, 1.081], [-4.324, 4.586, 3.243], [-4.324, 10.701, 3.243], [0.0, 4.586, 3.243], [-2.162, 9.172, 3.243], [-6.486, 9.172, 3.243], [-2.162, 3.057, 3.243], [-2.162, 7.643, 5.405], [-6.486, 7.643, 5.405], [-2.162, 1.529, 5.405], [-4.324, 6.115, 5.405], [-8.647, 6.115, 5.405], [0.0, 6.115, 5.405], [0.009, 4.577, 7.553], [-4.31, 4.589, 7.573], [-6.455, 9.189, 7.532], [-2.157, 3.062, 7.541], [-2.177, 9.204, 7.546], [-4.329, 10.741, 7.634], [-0.016, 6.14, 9.672], [-6.522, 7.561, 9.63], [-4.284, 6.151, 9.71], [-2.139, 1.492, 9.7], [-2.129, 7.696, 9.738], [-4.311, 12.057, 10.066], [0.02, 4.452, 11.738], [-6.23, 9.171, 11.727], [-4.296, 4.754, 11.951], [-4.21, 10.496, 12.014], [-2.293, 3.001, 11.911], [-2.12, 9.158, 12.091], [3.86, 6.436, 13.339], [-6.674, 7.546, 13.809], [-1.007, 7.758, 13.871], [0.374, 5.62, 14.184], [-2.558, 1.67, 13.941], [-4.382, 10.422, 14.757], [-4.761, 3.882, 15.016], [1.708, 3.788, 15.371], [-6.866, 4.666, 16.412], [-0.936, 5.217, 16.375], [-3.634, 5.664, 16.455], [3.192, 6.538, 15.988], [0.118, 2.498, 16.962], [-2.027, 7.815, 16.219], [-4.647, 8.045, 15.813], [-2.438, 2.994, 16.11], [1.166, 6.24, 17.543], [-6.144, 6.653, 17.894], [-1.846, 9.099, 18.492], [-5.894, 9.227, 17.792], [-3.535, 2.637, 18.451], [-3.871, 10.91, 18.797], [-1.235, 3.886, 18.79], [2.122, 4.829, 19.552], [-4.362, 5.091, 18.867], [-8.342, 7.589, 19.274], [-1.911, 6.482, 18.812], [-1.287, 0.481, 21.212], [-3.498, 6.104, 21.009], [-7.257, 6.244, 21.265], [0.368, 6.82, 20.263], [-2.402, 2.775, 21.011], [-4.462, 8.337, 21.706], [-6.811, 8.846, 21.106], [-4.553, 3.816, 21.95]]}, "structure_relaxed_in_r2scan": {"lattice_angstrom": [[4.324, 6.115, 0.0], [-8.647, 6.115, 0.0], [-0.96, -0.935, 38.912]], "species": ["Ga", "Ga", "Ga", "Ga", "Ga", "Ga", "Ga", "Ga", "Ga", "Ga", "Ga", "Ga", "Te", "Ga", "Ga", "Ga", "Zn", "Te", "Te", "Te", "Te", "Te", "Zn", "Zn", "Te", "Zn", "Zn", "Te", "Zn", "Te", "Te", "Zn", "Te", "Te", "Te", "Zn", "Zn", "Zn", "Te", "Te", "Te", "Zn", "Zn", "Zn", "Te", "Te", "Te", "Zn", "Zn", "Zn", "Te", "Te", "Te", "Zn", "Zn", "Zn", "Te", "Te", "Te", "Zn", "Zn", "Zn", "Te", "Te", "Te", "Zn", "Zn", "Zn", "Te", "Te", "Zn", "Zn", "Zn", "Te", "Zn", "Te", "Zn", "Te", "Te", "Zn", "Te", "Ga", "Te", "Ga", "Ga", "Ga", "Ga", "Te", "Ga", "Ga", "Ga", "Ga", "Ga", "Ga", "Ga", "Ga", "Ga", "Ga", "Ga", "Ga", "Ga", "Ga", "Ga", "Ga", "Ga", "Ga", "Ga", "Ga", "Ga", "Ga", "Ga", "Ga", "Ga", "Ga", "Ga", "Ga", "Ga", "Ga", "Ga", "Ga", "Ga"], "cartesian_positions_angstrom": [[-5.879, 4.714, -17.847], [0.48, 5.547, -17.761], [-6.771, 4.853, -15.363], [-0.82, 6.878, -15.851], [1.016, 1.085, -15.676], [-3.63, 7.08, -15.406], [0.854, 8.772, -15.26], [1.843, 4.971, -15.419], [-5.655, 8.671, -15.165], [-1.44, 1.243, -15.167], [-4.439, 4.808, -14.278], [-1.828, 8.722, -14.308], [-0.472, 4.782, -14.145], [-4.609, 10.947, -14.113], [-4.364, 6.004, -12.097], [-4.349, 12.117, -11.957], [0.047, 6.112, -11.928], [-2.14, 1.562, -11.992], [-6.505, 7.666, -11.97], [-2.178, 7.679, -11.788], [0.013, 4.567, -9.758], [-4.296, 4.611, -9.748], [-2.135, 3.025, -9.793], [-6.506, 9.094, -9.756], [-4.36, 10.702, -9.662], [-2.166, 9.239, -9.662], [0.013, 6.084, -7.591], [2.142, 7.664, -7.584], [-4.315, 6.127, -7.56], [-6.485, 7.636, -7.556], [-2.144, 7.644, -7.559], [-0.023, 0.038, -7.529], [-4.324, 4.586, -5.405], [-4.324, 10.701, -5.405], [0.0, 4.586, -5.405], [-2.162, 9.172, -5.405], [-6.486, 9.172, -5.405], [-2.162, 3.057, -5.405], [-2.162, 7.643, -3.243], [-6.486, 7.643, -3.243], [-2.162, 1.529, -3.243], [-4.324, 6.115, -3.243], [-8.647, 6.115, -3.243], [0.0, 6.115, -3.243], [-4.324, 4.586, -1.081], [-4.324, 10.701, -1.081], [0.0, 4.586, -1.081], [-2.162, 9.172, -1.081], [-6.486, 9.172, -1.081], [-2.162, 3.057, -1.081], [-2.162, 7.643, 1.081], [-6.486, 7.643, 1.081], [-2.162, 1.529, 1.081], [-4.324, 6.115, 1.081], [-8.647, 6.115, 1.081], [0.0, 6.115, 1.081], [-4.324, 4.586, 3.243], [-4.324, 10.701, 3.243], [0.0, 4.586, 3.243], [-2.162, 9.172, 3.243], [-6.486, 9.172, 3.243], [-2.162, 3.057, 3.243], [-2.162, 7.643, 5.405], [-6.486, 7.643, 5.405], [-2.162, 1.529, 5.405], [-4.324, 6.115, 5.405], [-8.647, 6.115, 5.405], [0.0, 6.115, 5.405], [0.007, 4.57, 7.54], [-4.309, 4.58, 7.558], [-6.446, 9.189, 7.543], [-2.158, 3.049, 7.566], [-2.187, 9.207, 7.555], [-4.327, 10.751, 7.641], [-0.018, 6.141, 9.661], [-6.494, 7.562, 9.633], [-4.272, 6.116, 9.711], [-2.132, 1.478, 9.716], [-2.134, 7.69, 9.728], [-4.285, 12.057, 10.074], [0.008, 4.412, 11.705], [-6.213, 9.188, 11.727], [-4.277, 4.748, 11.964], [-4.182, 10.53, 12.035], [-2.308, 2.97, 11.946], [-2.101, 9.144, 12.094], [3.893, 6.467, 13.413], [-6.617, 7.508, 13.782], [-1.104, 7.66, 13.892], [0.423, 5.546, 14.126], [-2.571, 1.643, 14.0], [-4.325, 10.454, 14.767], [-4.586, 3.67, 15.158], [1.702, 3.68, 15.335], [-6.807, 4.643, 16.506], [-1.091, 5.417, 16.163], [-3.811, 5.735, 16.48], [3.183, 6.414, 16.035], [0.276, 2.227, 16.96], [-2.075, 7.851, 16.268], [-4.606, 8.14, 15.766], [-2.188, 2.99, 16.142], [1.06, 6.158, 17.406], [-6.393, 6.587, 18.26], [-1.88, 9.052, 18.563], [-5.91, 9.064, 17.782], [-3.625, 2.598, 18.317], [-3.893, 10.764, 18.922], [-1.404, 3.971, 18.539], [2.158, 4.774, 19.38], [-4.344, 5.053, 18.936], [-8.493, 8.319, 19.562], [-1.977, 6.486, 18.854], [-1.291, 0.459, 20.987], [-3.483, 6.102, 21.103], [-7.212, 6.406, 20.85], [0.503, 6.717, 19.995], [-2.498, 2.773, 20.821], [-4.497, 8.344, 21.811], [-6.798, 9.173, 21.267], [-4.5, 3.816, 22.041]]}}, {"contact_face": "(201)", "contact_strains_percent": [5.0, -1.4], "area_angstrom2": 79.3, "formula": "Ga55Te39Zn36", "electron_barrier_eV": 0.97, "hole_barrier_eV": 0.99, "interface_energy_J_per_m2": 0.67, "rough_electron_barriers_at_the_semiconductors_upper_and_lower_faces_from_the_field_in_its_middle_eV": [0.89, 1.05], "k_mesh": [4, 4, 1], "largest_force_eV_per_angstrom": 0.065, "relaxation_settled": true, "thickest_mixed_layer_angstrom": 0.1, "contact_atoms": 55, "contact_atoms_over_3.6_angstrom_from_the_semiconductors": 42, "structure_from_the_learned_potential": {"lattice_angstrom": [[4.324, 6.115, 0.0], [-8.647, 6.115, 0.0], [1.665, -4.061, 41.746]], "species": ["Ga", "Ga", "Ga", "Ga", "Ga", "Ga", "Ga", "Ga", "Ga", "Ga", "Ga", "Ga", "Ga", "Ga", "Ga", "Ga", "Ga", "Zn", "Zn", "Te", "Ga", "Te", "Te", "Te", "Zn", "Te", "Zn", "Zn", "Te", "Zn", "Te", "Te", "Te", "Zn", "Zn", "Te", "Zn", "Te", "Zn", "Zn", "Te", "Te", "Te", "Te", "Zn", "Zn", "Zn", "Te", "Te", "Te", "Zn", "Zn", "Zn", "Te", "Te", "Te", "Zn", "Zn", "Zn", "Te", "Te", "Te", "Zn", "Zn", "Zn", "Te", "Te", "Te", "Zn", "Zn", "Zn", "Te", "Te", "Te", "Zn", "Zn", "Zn", "Zn", "Zn", "Te", "Te", "Te", "Zn", "Zn", "Te", "Zn", "Zn", "Te", "Te", "Te", "Te", "Te", "Ga", "Ga", "Zn", "Ga", "Ga", "Ga", "Ga", "Ga", "Ga", "Ga", "Ga", "Ga", "Ga", "Ga", "Ga", "Ga", "Ga", "Ga", "Ga", "Ga", "Ga", "Ga", "Ga", "Ga", "Ga", "Ga", "Ga", "Ga", "Ga", "Ga", "Ga", "Ga", "Ga", "Ga", "Ga", "Ga", "Ga", "Ga"], "cartesian_positions_angstrom": [[-2.702, 5.47, -19.554], [3.641, 5.208, -18.79], [-0.762, 7.002, -19.559], [-7.577, 7.024, -19.275], [-1.993, 9.274, -18.201], [0.161, 3.126, -18.015], [1.201, 5.536, -18.086], [-5.878, 5.637, -17.757], [-4.353, 8.202, -17.542], [-2.447, 3.65, -17.681], [0.1, 7.858, -17.254], [-4.108, 12.136, -16.463], [-6.678, 7.975, -16.534], [-3.591, 5.682, -16.526], [-0.856, 5.492, -16.403], [-2.176, 7.791, -15.951], [-1.746, 1.542, -16.288], [-6.504, 9.049, -14.305], [-2.181, 9.201, -14.029], [-4.367, 10.707, -14.093], [-2.166, 2.803, -14.16], [-4.247, 4.563, -14.042], [-0.046, 4.534, -13.976], [-6.472, 7.642, -12.002], [-4.296, 12.217, -11.907], [-2.155, 7.698, -11.841], [-4.283, 6.147, -11.876], [-0.054, 6.13, -11.824], [2.151, 7.606, -11.818], [-6.47, 9.137, -9.78], [-4.328, 10.702, -9.744], [-4.326, 4.609, -9.729], [0.011, 4.562, -9.718], [-2.159, 9.194, -9.668], [-2.174, 3.086, -9.679], [-6.488, 7.648, -7.591], [-4.319, 12.224, -7.56], [-2.158, 7.637, -7.553], [-4.326, 6.123, -7.547], [0.004, 6.108, -7.55], [2.163, 7.636, -7.564], [-4.324, 4.586, -5.405], [-4.324, 10.701, -5.405], [0.0, 4.586, -5.405], [-2.162, 9.172, -5.405], [-6.486, 9.172, -5.405], [-2.162, 3.057, -5.405], [-2.162, 7.643, -3.243], [-6.486, 7.643, -3.243], [-2.162, 1.529, -3.243], [-4.324, 6.115, -3.243], [-8.647, 6.115, -3.243], [0.0, 6.115, -3.243], [-4.324, 4.586, -1.081], [-4.324, 10.701, -1.081], [0.0, 4.586, -1.081], [-2.162, 9.172, -1.081], [-6.486, 9.172, -1.081], [-2.162, 3.057, -1.081], [-2.162, 7.643, 1.081], [-6.486, 7.643, 1.081], [-2.162, 1.529, 1.081], [-4.324, 6.115, 1.081], [-8.647, 6.115, 1.081], [0.0, 6.115, 1.081], [-4.324, 4.586, 3.243], [-4.324, 10.701, 3.243], [0.0, 4.586, 3.243], [-2.162, 9.172, 3.243], [-6.486, 9.172, 3.243], [-2.162, 3.057, 3.243], [-2.162, 7.643, 5.405], [-6.486, 7.643, 5.405], [-2.162, 1.529, 5.405], [-4.324, 6.115, 5.405], [-8.647, 6.115, 5.405], [0.0, 6.115, 5.405], [-6.466, 9.199, 7.532], [-2.167, 3.063, 7.548], [-4.301, 10.715, 7.584], [0.004, 4.576, 7.574], [-4.342, 4.563, 7.547], [-2.166, 9.14, 7.569], [-8.627, 6.138, 9.725], [-6.452, 7.677, 9.731], [0.002, 6.092, 9.724], [-4.323, 6.085, 9.676], [2.159, 7.647, 9.748], [-2.173, 7.587, 9.732], [-4.27, 10.804, 11.923], [-4.38, 4.458, 11.776], [0.006, 4.54, 11.92], [-6.418, 9.124, 12.04], [-2.187, 2.828, 12.165], [-2.235, 8.943, 12.02], [-6.037, 7.854, 14.11], [-3.495, 7.801, 13.995], [1.977, 7.767, 14.384], [-1.0, 7.667, 14.168], [-7.746, 5.732, 14.52], [-5.038, 5.415, 14.247], [0.477, 5.602, 14.546], [-4.054, 3.371, 15.551], [-4.537, 9.801, 15.713], [-2.751, 5.818, 15.617], [-1.108, 3.848, 15.814], [-0.341, 1.303, 16.071], [-6.523, 8.014, 16.599], [-2.371, 8.476, 16.47], [-5.078, 4.251, 17.743], [1.426, 4.417, 16.881], [-0.49, 6.854, 17.352], [2.155, 6.734, 17.682], [-4.248, 6.662, 17.625], [-0.995, 4.233, 18.428], [-3.28, 10.559, 18.276], [-3.078, 2.848, 18.834], [-5.143, 8.893, 18.665], [-1.959, 6.459, 19.508], [0.134, 0.523, 19.294], [1.018, 2.888, 19.525], [-1.189, 8.845, 19.872], [1.871, 6.604, 20.246], [-4.429, 6.639, 20.327], [0.03, 5.063, 20.883], [-6.323, 5.101, 20.873], [-3.301, 2.692, 21.641], [-5.272, 8.889, 21.313], [4.193, 5.115, 21.588], [-2.535, 5.141, 21.734]]}, "structure_relaxed_in_r2scan": {"lattice_angstrom": [[4.324, 6.115, 0.0], [-8.647, 6.115, 0.0], [1.664, -4.078, 41.774]], "species": ["Ga", "Ga", "Ga", "Ga", "Ga", "Ga", "Ga", "Ga", "Ga", "Ga", "Ga", "Ga", "Ga", "Ga", "Ga", "Ga", "Ga", "Zn", "Zn", "Te", "Ga", "Te", "Te", "Te", "Zn", "Te", "Zn", "Zn", "Te", "Zn", "Te", "Te", "Te", "Zn", "Zn", "Te", "Zn", "Te", "Zn", "Zn", "Te", "Te", "Te", "Te", "Zn", "Zn", "Zn", "Te", "Te", "Te", "Zn", "Zn", "Zn", "Te", "Te", "Te", "Zn", "Zn", "Zn", "Te", "Te", "Te", "Zn", "Zn", "Zn", "Te", "Te", "Te", "Zn", "Zn", "Zn", "Te", "Te", "Te", "Zn", "Zn", "Zn", "Zn", "Zn", "Te", "Te", "Te", "Zn", "Zn", "Te", "Zn", "Zn", "Te", "Te", "Te", "Te", "Te", "Ga", "Ga", "Zn", "Ga", "Ga", "Ga", "Ga", "Ga", "Ga", "Ga", "Ga", "Ga", "Ga", "Ga", "Ga", "Ga", "Ga", "Ga", "Ga", "Ga", "Ga", "Ga", "Ga", "Ga", "Ga", "Ga", "Ga", "Ga", "Ga", "Ga", "Ga", "Ga", "Ga", "Ga", "Ga", "Ga", "Ga", "Ga"], "cartesian_positions_angstrom": [[-2.739, 5.521, -19.493], [3.629, 5.176, -18.744], [-0.748, 7.028, -19.6], [-7.602, 7.002, -19.294], [-1.943, 9.294, -18.256], [0.148, 3.145, -18.013], [1.179, 5.573, -18.022], [-5.821, 5.645, -17.787], [-4.36, 8.315, -17.512], [-2.434, 3.647, -17.644], [0.118, 7.892, -17.283], [-4.077, 12.081, -16.441], [-6.697, 7.991, -16.551], [-3.605, 5.677, -16.496], [-0.883, 5.536, -16.37], [-2.183, 7.811, -16.024], [-1.721, 1.511, -16.334], [-6.516, 9.029, -14.306], [-2.18, 9.171, -14.06], [-4.367, 10.683, -14.07], [-2.165, 2.778, -14.183], [-4.24, 4.549, -14.015], [-0.05, 4.527, -13.99], [-6.473, 7.637, -11.983], [-4.297, 12.209, -11.915], [-2.153, 7.695, -11.842], [-4.28, 6.14, -11.888], [-0.054, 6.127, -11.852], [2.155, 7.6, -11.814], [-6.471, 9.136, -9.791], [-4.326, 10.698, -9.734], [-4.324, 4.609, -9.719], [0.008, 4.564, -9.723], [-2.156, 9.188, -9.685], [-2.176, 3.081, -9.694], [-6.488, 7.649, -7.582], [-4.321, 12.224, -7.575], [-2.155, 7.638, -7.547], [-4.326, 6.124, -7.559], [0.004, 6.105, -7.569], [2.161, 7.638, -7.555], [-4.324, 4.586, -5.405], [-4.324, 10.701, -5.405], [0.0, 4.586, -5.405], [-2.162, 9.172, -5.405], [-6.486, 9.172, -5.405], [-2.162, 3.057, -5.405], [-2.162, 7.643, -3.243], [-6.486, 7.643, -3.243], [-2.162, 1.529, -3.243], [-4.324, 6.115, -3.243], [-8.647, 6.115, -3.243], [0.0, 6.115, -3.243], [-4.324, 4.586, -1.081], [-4.324, 10.701, -1.081], [0.0, 4.586, -1.081], [-2.162, 9.172, -1.081], [-6.486, 9.172, -1.081], [-2.162, 3.057, -1.081], [-2.162, 7.643, 1.081], [-6.486, 7.643, 1.081], [-2.162, 1.529, 1.081], [-4.324, 6.115, 1.081], [-8.647, 6.115, 1.081], [0.0, 6.115, 1.081], [-4.324, 4.586, 3.243], [-4.324, 10.701, 3.243], [0.0, 4.586, 3.243], [-2.162, 9.172, 3.243], [-6.486, 9.172, 3.243], [-2.162, 3.057, 3.243], [-2.162, 7.643, 5.405], [-6.486, 7.643, 5.405], [-2.162, 1.529, 5.405], [-4.324, 6.115, 5.405], [-8.647, 6.115, 5.405], [0.0, 6.115, 5.405], [-6.471, 9.198, 7.55], [-2.172, 3.062, 7.563], [-4.307, 10.715, 7.57], [-0.002, 4.58, 7.564], [-4.345, 4.562, 7.533], [-2.173, 9.137, 7.586], [-8.639, 6.14, 9.724], [-6.46, 7.677, 9.728], [-0.001, 6.094, 9.731], [-4.334, 6.084, 9.678], [2.154, 7.648, 9.738], [-2.184, 7.585, 9.731], [-4.292, 10.801, 11.901], [-4.403, 4.451, 11.743], [0.009, 4.518, 11.901], [-6.424, 9.094, 12.061], [-2.216, 2.814, 12.181], [-2.261, 8.952, 12.026], [-6.033, 7.825, 14.127], [-3.516, 7.828, 13.994], [1.911, 7.755, 14.41], [-0.985, 7.746, 14.127], [-7.798, 5.762, 14.475], [-5.046, 5.406, 14.236], [0.437, 5.589, 14.455], [-4.033, 3.402, 15.587], [-4.515, 9.809, 15.732], [-2.719, 5.845, 15.543], [-1.138, 3.875, 15.714], [-0.341, 1.355, 16.065], [-6.501, 8.016, 16.638], [-2.301, 8.448, 16.433], [-5.061, 4.295, 17.754], [1.388, 4.481, 16.804], [-0.467, 6.811, 17.388], [2.224, 6.742, 17.702], [-4.173, 6.69, 17.634], [-0.98, 4.255, 18.358], [-3.284, 10.504, 18.333], [-3.074, 2.887, 18.846], [-5.164, 8.905, 18.77], [-1.899, 6.456, 19.57], [0.211, 0.509, 19.369], [1.003, 2.907, 19.504], [-1.225, 8.895, 19.881], [1.902, 6.608, 20.259], [-4.408, 6.602, 20.297], [0.03, 5.069, 20.876], [-6.358, 5.156, 20.928], [-3.314, 2.71, 21.656], [-5.213, 8.847, 21.415], [4.121, 5.136, 21.644], [-2.536, 5.139, 21.736]]}}], "notes_on_the_results": {"notes": ["in cell 3 the two interfaces together are rich in the semiconductor's anions, as the search could choose among a face's endings and add atoms; a real contact with fewer to draw on could have another barrier", "in 1 of its 4 cells the two crystals have mixed, so the interface isn't abrupt: the barrier there is that of the mixed layer found, and not of the contact's own crystal and face, and the interface energy includes the heat of that reaction, as far as this thin cell and short search let it go", "the search could add or remove atoms at the chemical potentials given, as if from a reservoir, and the interface energy includes what that gained; had the two crystals been their only source, with pure elements left over, the same cells would give 0.84 J/m², or less if those elements reacted in turn", "in cell 3 the thin contact has sheared, changed its structure or lost its order, as most atoms in its middle have left its crystal's sites, and the interface energy includes what that gained", "the calculated gap is 0.2 to 0.4 eV narrower than the measured one"]}, "run_times": ["structure search with the learned potential PET-MAD, 8 runs (121 to 180 atoms): 572 to 989 s each on 16 vCPUs (AMD EPYC, Intel Xeon).", "r²SCAN relaxation in our DFT code, 3 runs (121 to 132 atoms): 188 to 380 s each on 16 vCPUs (AMD EPYC).", "r²SCAN single point in our DFT code (132 atoms): 536 s on 16 vCPUs (AMD EPYC).", "r²SCAN relaxation in our DFT code (180 atoms): 281 s on 60 vCPUs (Intel Xeon).", "r²SCAN single point in our DFT code, 3 runs (121 to 180 atoms): 122 to 212 s each on 60 vCPUs (AMD EPYC, Intel Xeon)."]}